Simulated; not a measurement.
{"formula": "Bi2Sb2S3", "space_group": "R-3m", "property": "band gap", "method": {"name": "HSE06, without phonons or spin–orbit coupling, but for the values that name the coupling", "program": "dft", "known_error": "In our tests HSE06 closed several narrow gaps, of up to 0.3 eV, and an optical one of 0.75 eV. A zero can also be false where the real crystal has a lower symmetry."}, "notes": ["The calculation keeps the crystal's symmetry, so it could miss a gap that needs orbitals or charges to order, or atoms to pair.", "The change that spin–orbit coupling makes to the gap is from HSE06 made self-consistent with it.", "A gap that the coupling opens usually lies between inverted bands.", "The remaining notes are on the crystal's structure and ground state.", "The ground state's two gaps alone don't show whether spin–orbit coupling has inverted the bands."], "caution": "The crystal's structure or ground state is in some doubt; see the notes after the results.", "values": {"band_gap_eV": 0.0, "band_gap_with_spin_orbit_eV": 0.2}, "structure": {"cell": {"a": 4.106, "c": 39.882}, "sites": [["Bi", "6c", 0, 0, 0.2882], ["Sb", "6c", 0, 0, 0.1467], ["S", "3a", 0, 0, 0], ["S", "6c", 0, 0, 0.4135]], "relaxed_in": "r²SCAN+rVV10", "starting_structure": "a calculated one, made by putting other elements into a structure from the Materials Project or the Crystallography Open Database and relaxing it with the learned potential PET-OMat"}, "ground_state": {"method": "r²SCAN+rVV10", "program": "dft", "energy_above_hull_meV_per_atom": 36, "band_gap_eV": 0.0, "band_gap_with_spin_orbit_eV": 0.15, "magnetic_order": "none"}, "notes_on_the_results": {"notes": ["The bands touch, cross or nearly do, so any gap is under 0.05 eV.", "The band edges aren't followed once the gap has closed, so how far the bands overlap or have crossed is unknown.", "The remaining notes are on the crystal's structure and ground state.", "The crystal's relaxation moved far from the starting structure.", "The ground state's bands, in r²SCAN+rVV10, touch or overlap only slightly, and that functional can close a real gap."]}, "run_times": {"this_property": ["HSE06 single point with band energies (7 atoms, 100 k-points, bands at 5 k-points): 48 s on 16 vCPUs (AMD EPYC).", "HSE06+SOC single point with band energies, 4 runs (7 atoms, 100 k-points): from 6.6 min (bands at 4 k-points) to 51 min (bands at 19 k-points) on 16 vCPUs, summing to 97 min.", "Together these used 26 vCPU-hours."]}}